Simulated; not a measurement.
{"formula": "SrRh2Ge2", "space_group": "I4/mmm", "property": "relaxed structure and formation energy", "method": {"name": "r²SCAN", "program": "dft", "known_error": "On alloys and other crystals with few anions or none in our tests, it missed measured formation enthalpies by 0.05 eV per atom and volumes by 1.5% on average."}, "notes": ["A learned potential took the relaxation's first steps, and DFT finished it. No distortion of lower symmetry was looked for, except any that an order of spins or orbitals brings, so the crystal may be unstable against one.", "The hull is built from a list of measured and predicted phases of these elements, in the same method. Most of those were relaxed by a learned potential and then loosely by DFT, which in a few left the potential's cell as it was.", "In our tests the cohesive energies of 22 transition metals missed by 0.4 eV per atom on average, and a compound carries its elements' errors in proportion.", "The states at the Fermi level are averaged over about 0.1 eV.", "The formation energy is relative to fcc Sr (ferromagnetic in r²SCAN, unlike the real metal; the moments lower it by about 8 meV per atom), fcc Rh and diamond Ge.", "Our list of phases has no other structure of this formula, so none was compared."], "values": {"formation_energy_eV_per_atom": -0.85, "energy_above_hull_meV_per_atom": 0, "cohesive_energy_eV_per_atom": 4.94, "band_gap_eV": 0.0, "states_at_fermi_level_per_eV_per_atom": 0.27, "unenhanced_sommerfeld_coefficient_mJ_per_K2_per_mol_of_atoms": 0.63, "density_g_per_cm3": 7.64, "volume_Å3_per_atom": 19.07, "magnetic_order": "none", "dimensions_of_bonding": 3, "is_polar": false, "nearest_neighbours_Å": {"Rh–Ge": 2.45, "Sr–Ge": 3.3}, "neighbours": {"Sr": "8 Ge at 3.30 Å and 8 Rh at 3.43 Å", "Rh": "4 Ge at 2.45 Å, 4 Rh at 2.96 Å and 4 Sr at 3.43 Å", "Ge": "4 Rh at 2.45 Å, 1 Ge at 2.90 Å and 4 Sr at 3.30 Å"}, "lowest_mixture_of_other_formulas": [{"formula": "Sr2Rh5Ge4", "space_group": "Fmmm", "share_of_atoms": 0.587, "formation_energy_eV_per_atom": -0.756, "structure_is_from": "Alexandria"}, {"formula": "Sr2Rh3Ge5", "space_group": "Ibam", "share_of_atoms": 0.267, "formation_energy_eV_per_atom": -0.679, "structure_is_from": "Alexandria"}, {"formula": "Sr3Rh4Ge4", "space_group": "I-43m", "share_of_atoms": 0.147, "formation_energy_eV_per_atom": -0.789, "structure_is_from": "Alexandria"}], "energy_above_that_mixture_meV_per_atom": -110}, "structure": {"cell": {"a": 4.19, "c": 10.864}, "sites": [["Sr", "2a", 0, 0, 0], ["Rh", "4d", 0, 0.5, 0.25], ["Ge", "4e", 0, 0, 0.3664]], "relaxed_in": "r²SCAN", "before_relaxation": {"source": "a calculated one from the Materials Project", "space_group": "I4/mmm", "cell": {"a": 4.198, "c": 10.84}, "sites": [["Sr", "2a", 0, 0, 0], ["Rh", "4d", 0, 0.5, 0.25], ["Ge", "4e", 0, 0, 0.3663]]}}, "notes_on_the_results": {"notes": ["The relaxed crystal is itself among the listed phases, one from the Materials Project, and the Materials Project or the COD lists a sample in its space group.", "No lower state came from starting with parallel spins.", "Its electrons could fill whole bands, but these overlap the next by at least 1.81 eV."]}, "run_times": {"relaxation_and_ground_state": ["r²SCAN single point, 5 runs (5 atoms): from 3 s (400 k-points, light settings) to 17 s (400 k-points, spin-polarised, light settings) on 4 vCPUs (AMD EPYC), summing to 46 s.", "r²SCAN relaxation (5 atoms, 400 k-points, 5 steps): 31 s on 4 vCPUs (Intel Xeon).", "r²SCAN single point with band energies (5 atoms, 512 k-points, bands at 187 k-points): 21 s on 4 vCPUs (Intel Xeon).", "Together these used 6.5 vCPU-minutes."]}}